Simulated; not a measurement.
{"material": "amorphous Ta₃₅Ti₇Te₅₈ oxide", "nominal_atomic_percent": {"O": 68.5, "Ta": 11.02, "Te": 18.27, "Ti": 2.2}, "how_its_cells_were_made": "The learned potential PET-MAD-S 1.6 cooled 6 melts of about 100 atoms (starting temperature 3600 to 4400 K) at 78 to 96 K/ps, with its pressure corrected to DFT's, to 45% of their starting temperature, and then to 300 K in a few ps. VASP, in r²SCAN+rVV10 without spin, then relaxed each glass's atoms and volume at 0 K. Springs kept the hot anions from pairing. So fast a quench leaves more disorder than a real glass has, and the composition may really crystallise or unmix.", "cells": 6, "density": {"method": "The volume that VASP's r²SCAN+rVV10 gave after the learned potential's quench.", "known_error": "It was 4% from the measured density (root mean square) in 45 oxide glasses and dense films.", "g_per_cm3": 6.11}, "thermal_conductivity": {"method": "Calculated by the harmonic theory of Allen and Feldman, in r²SCAN+rVV10 without spin, by our plane-wave PAW DFT code. That relaxed each cell's atoms again at its volume, to 0.003 eV/Å, and found its force constants by perturbation theory, at 500 eV and Γ. They were interpolated to 4×4×4 wavevectors, with the long-ranged forces of the Born charges. A mode's diffusivity sums its couplings to the others by the heat flux, and we gave that sum's delta function a Gaussian's standard deviation of 0.97 to 1 meV, which is four spacings of the lower half of the modes. The modes have Bose–Einstein statistics, and the structure is frozen at every temperature. Anharmonicity, the long free paths of sound waves, any electrons' heat and a film's interfaces are left out.", "known_error": "It usually reads low, and it failed its check on films. For about 55 bulk oxide glasses at room temperature, it gave a median 0.8 of the measured value, and 0.65 to 1.1 for eight in ten. About a quarter of those were measured as diffusivities, which we multiplied by our own heat capacities. For 19 oxide and nitride films the median was 0.8 too, but that range was 0.5 to 1.6, and it predicted the changes between one laboratory's films no better than assuming none. In–Zn and In–Ga–Zn oxides read 0.45 to 0.75, and no oxide of Hf or Zr could be checked. Other temperatures are nearly unchecked, and the cold values can be much lower still, as Si₃N₄'s was at 100 K.", "numerical_tests": "In tests on three to fourteen oxide cells each, other k-points, a higher cutoff or HSE06 moved the value at 300 K by under 2%. Twice the atoms moved Al₂O₃'s by 2%, and SiO₂'s by −1 ± 8%. VASP's force constants, with our own sum, agreed within 3% in two cells.", "at_300_k_w_per_m_k": 0.551, "its_standard_error_over_the_cells": 0.009, "by_cell_at_300_k_w_per_m_k": {"1": 0.553, "2": 0.533, "3": 0.588, "4": 0.565, "5": 0.545, "6": 0.524}, "thermal_diffusivity_at_300_k_mm2_per_s": 0.262, "by_temperature_w_per_m_k": {"100 K": 0.301, "150 K": 0.397, "200 K": 0.465, "250 K": 0.515, "300 K": 0.551, "400 K": 0.598, "500 K": 0.625, "600 K": 0.642}}, "minimum_thermal_conductivity": {"method": "Cahill and Pohl's formula, for comparison, with the speeds of sound from Voigt's averages of VASP's r²SCAN+rVV10 elastic constants. For those a learned potential proposed how the ions follow a strain.", "known_error": "For about 75 oxides and nitrides, the value at 300 K was a median 1.0 times the measured one, and 0.7 to 1.6 for eight in ten. Such cells' Young's moduli average about a fifth under the measured ones, so the speeds are probably a tenth low.", "longitudinal_and_transverse_speeds_km_per_s": [3.52, 2.02], "at_300_k_w_per_m_k": 0.66, "at_high_temperature_w_per_m_k": 0.69}, "thermodynamics": {"method": "Our harmonic sums over the same r²SCAN+rVV10 modes of our DFT code, at constant volume.", "known_error": "They weren't checked against measurements. They leave out anharmonicity, expansion, the glass transition and the configurational entropy.", "heat_capacity_j_per_g_k": {"100 K": 0.16, "150 K": 0.227, "200 K": 0.278, "250 K": 0.316, "300 K": 0.344, "400 K": 0.381, "500 K": 0.402, "600 K": 0.416}, "vibrational_entropy_at_300_k_j_per_k_and_mole_of_atoms": 22.2, "zero_point_energy_mev_per_atom": 66.4}, "vibrations": {"method": "Our sums over the same harmonic r²SCAN+rVV10 modes and Allen–Feldman diffusivities of our DFT code, with the cells pooled. A participation ratio is 1 where all atoms share a mode's energy equally.", "known_error": "They weren't checked against measurements. In four cells of various glasses, VASP's wavenumbers agreed within about 5 cm⁻¹ (root mean square). So small a cell describes the lowest band poorly, and overstates a localised mode's participation ratio.", "columns": ["per cent of the modes", "their mean diffusivity in mm²/s", "per cent of the conductivity at 300 K", "their mean participation ratio at Γ", "per cent of the infrared intensity at Γ, by the Born charges of every cell"], "by_wavenumber_per_cm": {"0 to 50": [3.8, 0.552, 10.4, 0.25, 0.3], "50 to 100": [9.7, 0.346, 16.6, 0.28, 1.1], "100 to 150": [9.6, 0.286, 13.4, 0.34, 2.4], "150 to 200": [9.5, 0.245, 11.0, 0.4, 4.3], "200 to 250": [8.7, 0.24, 9.5, 0.39, 6.1], "250 to 300": [8.2, 0.252, 9.0, 0.37, 8.4], "300 to 350": [6.7, 0.249, 6.9, 0.33, 8.0], "350 to 400": [6.3, 0.211, 5.1, 0.3, 6.1], "400 to 450": [6.2, 0.18, 4.0, 0.25, 5.7], "450 to 500": [4.8, 0.164, 2.6, 0.17, 6.2], "500 to 550": [3.4, 0.135, 1.4, 0.13, 4.7], "550 to 600": [2.8, 0.163, 1.3, 0.14, 9.1], "600 to 650": [4.5, 0.229, 2.6, 0.2, 14.8], "650 to 700": [4.5, 0.225, 2.3, 0.21, 11.6], "700 to 750": [2.4, 0.27, 1.3, 0.17, 3.5], "750 to 800": [2.7, 0.287, 1.4, 0.18, 3.5], "800 to 850": [2.4, 0.231, 0.9, 0.16, 1.9], "850 to 900": [1.9, 0.111, 0.3, 0.12, 1.3], "900 to 950": [1.1, 0.057, 0.1, 0.08, 0.7], "950 to 1000": [0.5, 0.027, 0.0, 0.05, 0.4]}}, "dielectric_response": {"method": "Perturbation theory in r²SCAN+rVV10 by our DFT code, on a shifted 2×2×2 mesh, with the ions' part from the harmonic modes at Γ. One soft mode can dominate that part in a cell, so these are medians over every cell.", "known_error": "These weren't themselves checked against measurements. In 356 oxide cells both constants were a median 2% above those of a method in VASP, whose static constant erred by about 25% against measured oxides. That one was 1.6 to 1.8 times too high for five of nine films with much La or Zr, and only 0.4 to 0.6 of the four highest measured constants, those of Nb₂O₅, SrTa₂O₆, LaLuO₃ and a bismuth borate.", "electronic_dielectric_constant": 4.51, "static_dielectric_constant": 22.3, "mean_born_charges_e": {"O": -2.36, "Ta": 6.43, "Te": 4.37, "Ti": 5.2}}, "run_times": ["r²SCAN+rVV10 relaxation, perturbation theory with a field and Allen–Feldman sums in our DFT code, 6 runs (98 to 102 atoms): 525 to 786 s each on 16 vCPUs (AMD EPYC)."]}